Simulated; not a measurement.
{"formula": "Sc2SiS", "space_group": "R-3m", "property": "Seebeck coefficient against doping and temperature", "of": {"carriers": "holes"}, "method": {"name": "Boltzmann equation at a constant relaxation time, on HSE06's bands with spin–orbit coupling, as our own script fitted them to its levels and r²SCAN's", "program": "The DFT code and BoltzTraP2 26.3.1", "known_error": "In our tests on five undoped semimetals at 300 K, it had the wrong sign in two, and missed the measured coefficients by 8 to 79 μV/K, while it gave another, Fe₂VAl, a false gap of about 1 eV. In later tests with the DFT code on ScAs and WSi₂, whose bands overlap by over 1 eV, it had the right signs, and missed their small coefficients by up to 7 μV/K. Our only test on a doped crystal whose bands overlap by over 0.1 eV in r²SCAN was Cu₃SbSe₄, which is really a semiconductor, and there it missed measured coefficients by up to 370 μV/K."}, "notes": ["Each mass is that of one parabolic band with as many holes and the same conductivity or Seebeck coefficient. Those are of the holes alone, and count the undoped crystal's own among them.", "The values without an axis are for grains of all orientations side by side.", "While one sign of carrier conducts, the coefficient depends on how the relaxation time changes with energy, and not on its length. The second set of values has scattering in proportion to the density of states, which in doped crystals missed measurements by more, nearly always falling short, and sometimes had the wrong sign. Among undoped semimetals it had the measured sign in CoSi, NbP, NbAs, TaAs and ScAs, but on r²SCAN's bands not in Fe₂VAl.", "Doping only moves the Fermi level in the static crystal's bands, which is crude at 10²¹ per cm³. Phonon drag and polarons are left out, and whether the crystal can be so doped or so heated isn't calculated."], "caution": "Some of these results are doubtful; see the notes after them.", "structure": {"cell": {"a": 3.747, "c": 18.954}, "sites": [["Sc", "6c", 0, 0, 0.2502], ["Si", "3a", 0, 0, 0], ["S", "3b", 0, 0, 0.5]], "relaxed_in": "r²SCAN", "starting_structure": "a guess, made by putting other elements into a known structure and scaling its cell"}, "values": {"net_doping_per_cm3": [1e+18, 1e+19, 1e+20, 1e+21], "seebeck_coefficient_microvolt_per_K": {"300 K": [-4, -4, -4, -2], "600 K": [-8, -8, -8, -5], "900 K": [-12, -12, -12, -8]}, "seebeck_coefficient_with_scattering_by_density_of_states_microvolt_per_K": {"300 K": [-10, -10, -11, -14], "600 K": [-21, -21, -21, -28], "900 K": [-30, -30, -31, -37]}, "seebeck_coefficient_by_axis_microvolt_per_K": {"a": {"300 K": [-2, -2, -2, 1], "600 K": [-4, -4, -4, 0], "900 K": [-6, -6, -5, 0]}, "c": {"300 K": [-11, -11, -11, -13], "600 K": [-22, -22, -23, -27], "900 K": [-34, -34, -35, -40]}}, "conductivity_over_relaxation_time_1e18_per_ohm_m_s": {"300 K": [210, 210, 210, 200], "600 K": [210, 210, 210, 200], "900 K": [220, 220, 220, 210]}, "conductivity_over_relaxation_time_by_axis_1e18_per_ohm_m_s": {"a": {"300 K": [240, 240, 240, 240], "600 K": [250, 250, 240, 240], "900 K": [250, 250, 250, 250]}, "c": {"300 K": [150, 150, 150, 130], "600 K": [150, 150, 150, 130], "900 K": [150, 150, 150, 130]}}, "undoped_seebeck_coefficient_microvolt_per_K": {"300 K": -4, "600 K": -8, "900 K": -12}, "undoped_seebeck_coefficient_with_scattering_by_density_of_states_microvolt_per_K": {"300 K": -10, "600 K": -21, "900 K": -30}, "undoped_seebeck_coefficient_by_axis_microvolt_per_K": {"a": {"300 K": -2, "600 K": -4, "900 K": -6}, "c": {"300 K": -11, "600 K": -22, "900 K": -34}}, "undoped_conductivity_over_relaxation_time_1e18_per_ohm_m_s": {"300 K": 210, "600 K": 210, "900 K": 220}, "undoped_conductivity_over_relaxation_time_by_axis_1e18_per_ohm_m_s": {"a": {"300 K": 240, "600 K": 250, "900 K": 250}, "c": {"300 K": 150, "600 K": 150, "900 K": 150}}, "undoped_carriers_of_each_sign_per_cm3": {"300 K": 1.4e+21, "600 K": 1.4e+21, "900 K": 1.5e+21}, "fermi_level_below_the_valence_band_top_eV": {"300 K": [0.95, 0.95, 0.96, 1.05], "600 K": [0.94, 0.94, 0.95, 1.04], "900 K": [0.94, 0.94, 0.95, 1.03]}, "conductivity_mass_in_electron_masses": {"300 K": [0.52, 0.52, 0.53, 0.6], "600 K": [0.53, 0.53, 0.54, 0.61], "900 K": [0.55, 0.56, 0.56, 0.63]}, "seebeck_mass_in_electron_masses": {"300 K": [0.63, 0.64, 0.65, 0.82], "600 K": [0.67, 0.67, 0.68, 0.83], "900 K": [0.72, 0.72, 0.73, 0.88]}, "overlap_of_these_bands_eV": 1.41}, "ground_state": {"method": "r²SCAN", "program": "dft", "energy_above_hull_meV_per_atom": 81, "magnetic_order": "none"}, "notes_on_the_results": {"notes": ["The bands are r²SCAN's, corrected by a fit to HSE06's own levels at 84 k-points. Near the edges the fit misses a point that is left out of it by about 19 meV, on average.", "The bands have an overlap of 1.41 eV, against an overlap of 1.19 eV in r²SCAN with spin–orbit coupling. A narrow gap or an overlap can change much with the method, and these results with it.", "Within 0.3 eV of their top, the valence bands have maxima at Γ (one valley).", "BoltzTraP2 interpolated the bands from 822 k-points that symmetry leaves distinct, and misses further points in and around the overlap by about 6 meV.", "If the real crystal has a gap, even HSE06 may leave it too narrow or closed, since the structure was relaxed without one, which can move the bonds that set it.", "The undoped crystal's own electrons and holes change the coefficient by 10 μV/K or more up to 10²¹ per cm³ at 300 K, up to 10²¹ at 600 K and up to 10²¹ at 900 K, and the second set's often at heavier doping and lower temperature too. Those values, of which some even have their sign reversed, hang on the overlap, and on giving electrons and holes the same relaxation time.", "The undoped values hang on the overlap, and the coefficient above all on the assumption that electrons and holes have the same relaxation time.", "No doping that was calculated gives the coefficient the carriers' own sign, so they have no power factor.", "The remaining notes are on the crystal's structure and ground state.", "Another structure of this formula, one from Alexandria in space group Cmcm, lies 80 meV per atom below the crystal."]}, "run_times": {"this_property": ["r²SCAN+SOC single point with band energies, 9 runs (4 atoms, 864 k-points): from 7 s (bands at 17 k-points) to 14 s (bands at 58 k-points) on 16 vCPUs, summing to 89 s.", "Gaussian-process model of a hybrid's correction to the bands, 4 runs: 1 to 2 s each on 4 vCPUs (AMD EPYC), summing to 5 s.", "HSE06+SOC single point with band energies, 3 runs (4 atoms, 108 k-points, light settings): from 37 s (bands at 20 k-points) to 49 s (bands at 28 k-points) on 16 vCPUs (AMD EPYC), summing to 2.1 min.", "BoltzTraP2, band interpolation and Boltzmann transport (4 atoms, 9 bands, 822 irreducible k-points): 46 s on 4 vCPUs (AMD EPYC).", "BoltzTraP2, band interpolation and search for valleys (4 atoms, 9 bands, 822 irreducible k-points): 41 s on 4 vCPUs (AMD EPYC).", "Together these used 64 vCPU-minutes."]}}